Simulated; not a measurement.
{"reaction": "[Sn(C₃H₂O₄)(OH)₂(H₂O)₂] + C₃H₄O₄ ⇌ [Sn(C₃H₂O₄)₂(H₂O)₂] + 2 H₂O", "what": "Exchange of hydroxide, oxide or water for C₃H₄O₄, to give Sn(IV) with 2 × malonate, at a net charge of 0", "ligand": {"name": "malonate", "as_a_neutral_molecule": "C₃H₄O₄", "SMILES_without_its_movable_protons,_and_with_its_donors_numbered": "[O-:1]C(=[O:2])CC([O-:3])=[O:4]"}, "about": "An equilibrium in water at 25 °C and infinite dilution, of the sort that decides what wet etches, cleans and polishes dissolve and keep in solution. A complex here has one central atom, and is given in its lowest form found, with whatever number of bound waters that has. Ions and ligands are crossed to fill series, so many of these species would really precipitate, polymerise or react further, or form too slowly to be seen, and none of that is considered.", "series": ["Exchange of hydroxide, oxide or water for C₃H₄O₄, to give M(IV) with 2 × malonate, at a net charge of 0", "Exchange of hydroxide, oxide or water for L, with a charge of 0, to give Sn(IV) with 2 × L, at a net charge of 0", "Exchange of hydroxide, oxide or water for C₃H₄O₄, to give Sn(IV) with n × malonate, at a net charge of 0", "Exchange of hydroxide, oxide or water for C₃H₄O₄, to give Sn(IV) with 2 × malonate, at a net charge of q"], "method": {"solvent": "There are two models of the water, both inside a continuum. The fuller one gives each solute 12 explicit outer waters, beyond any that are bound to its centre. The other has no outer waters. The continuum has no hydrogen bonds, and hydrates small or highly charged ions too weakly, so without outer waters a reaction that neutralises charge is often too favourable by many powers of ten.", "structures": "The learned potential OrbMol-v2, with a cheap continuum and corrections from DFT, searched the number of bound waters, the donors, the protons' places, the shape and the conformation. The lowest forms were then relaxed in B3LYP-D4 by PySCF, in C-PCM water with SMD's radii, with def2-SVP on H to F, def2-TZVP on heavier atoms (less the main groups' f functions), and diffuse functions on N, chalcogens and halogens. They were ranked by their free energy in ωB97M-V, the main method, less 8 kJ/mol for each bound water, which is our estimate of its gain from outer waters. The lowest was given outer waters, as were any close second and any likely form with one or two more bound waters, which may last only among outer ones. The lowest of those was then taken, by that method and the potential's vibrations, or by DFT's own where those were in doubt. It's used in every method. The model with no outer waters uses the form from which that cluster was begun, which needn't be its own lowest. Except under its clusters, a species is described below as it is with no outer waters.", "outer_waters": "The learned potential searched about 250 arrangements of the outer waters on that form, and B3LYP-D4 relaxed the whole of the likeliest cluster in which the solute keeps its protons and ligands. Its vibrations are from one-sided differences of DFT's forces, less the potential's estimate of their anharmonic error. A solute X has the chemical potential of X(H₂O)₁₂, less that of (H₂O)₁₂ at a twelfth of the liquid's concentration. One minimum so stands for the liquid's many arrangements. Bound waters may come off as it relaxes, which leaves more than 12 outer ones, and those further ones are subtracted at water's own chemical potential. The solute's conformation isn't searched again among the waters, so it may keep an inner hydrogen bond that they would really open. A free ligand, or an ion with only water's ligands, usually has the mean of two or three independent searches. Any CCSD(T) value with outer waters is ωB97M-V's, plus what CCSD(T) changes in the reaction without them, in which each proton is for this counted as H₃O⁺ less H₂O. There is none if a species has another form among the waters.", "free_energies": "All methods share the terms for nuclear motion: a rigid rotor with B3LYP-D4's unscaled harmonic vibrations, from differences of its forces, with Grimme's free-rotor entropy for modes under about 100 cm⁻¹. Small imaginary wavenumbers, which waters' nearly free turns often give, count as real. The terms include the spin's multiplicity and the symmetry number, which for a complex and its clusters is that of its donors on the nearest ideal polyhedron, halved if it's chiral and its ligand isn't. A linear complex has the whole molecule's, if that is larger. Other forms, conformers and orbital degeneracy aren't counted. Solutes are at 1 mol/L, and water is the pure liquid.", "open_forms": "Where one of the free ligand's lowest forms was closed by a hydrogen bond from an acidic OH, its open conformers were searched too, and the lowest was also given outer waters, unless it lay far higher.", "energies": "Final energies are single points by PySCF, in the def2-TZVPD basis with density fitting, in SMD's continuum of water at 25 °C, with SMD18's radii for Br and I and at least 2 Å for each metal. Elements past Kr have def2's scalar-relativistic core potentials, and there is no other relativity, no spin–orbit coupling and no counterpoise correction. The second continuum is C-PCM, with 1.2 times the van der Waals radii (1.32 Å for H, and at least 2.4 Å for metals) and no surface tensions. The values in a vacuum are on the same structures. There most ions with two or more negative charges don't bind their last electrons, which only the basis holds in. ωB97M-V was repeated in def2-QZVPPD, as a check of the basis. Psi4 repeated ωB97M-V as a second code, with PCMSolver's IEF-PCM on the same spheres, in the median of five tilings. It began from PySCF's orbitals in a small basis, and took from PySCF SMD's surface tensions and any core potentials' integrals.", "water": "With outer waters, a water molecule's chemical potential is the step from (H₂O)₁₂ to (H₂O)₁₃, by the means of about 16 searches of each. Without them, it's that of one molecule in the continuum, at 55.34 mol/L.", "properties": "Charges, spins and Wiberg's bond orders are of ωB97M-V's orbitals in SMD, in intrinsic atomic orbitals that are built on the free atoms' Hartree–Fock orbitals. The frontier levels are that calculation's too, where the lowest empty one is often a diffuse state, and the dipole is about the centre of mass.", "tests": "Of 464 species that were searched again with twice the starts, 13 came out over 14 kJ/mol lower with outer waters, which is 2.5 powers of ten in a constant, and 13 as much higher. The largest fall was 25 kJ/mol. Of 925 searches of outer waters on ions that had several, 1 ended over 25 kJ/mol above their middle one, or the lower of two. Such a stray is left out, but wouldn't be noticed in a complex with a ligand, which nearly always has only one. In 189 reactions with no outer waters, ωB97M-V/def2-QZVPPD was 2.9 kJ/mol from the main method on average (4.2% of their free energies' mean size). In 189 reactions with no outer waters, ωB97M-V by Psi4 was 0.9 kJ/mol from the main method on average (1.3% of their free energies' mean size).", "runs": "The runs below include those on rival forms, whose warnings needn't apply to the forms that are used."}, "results": [{"model": "with 12 outer waters", "equation": "[Sn(C₃H₂O₄)(OH)₂(H₂O)₂] + C₃H₄O₄ ⇌ [Sn(C₃H₂O₄)₂(H₂O)₂] + 2 H₂O", "known_error": "We found too few measured constants of this sort to check it. As a rough guide, this is the check of our binding constants. Against 553 binding constants that were measured, or follow from measured constants, ωB97M-V's values with 12 outer waters were 2.5 powers of ten off on average (50% of their mean size), with a mean error of +1.8.", "scatter": "Independent searches of one solute's outer waters scatter by about 6 kJ/mol, which here is a standard deviation of about 1.5 in the value.", "log₁₀ K of exchange": {"ωB97M-V": 1.7, "PBE0-D3(BJ)": 2.5, "r²SCAN-D4": 1.2}, "agreement": "The 3 methods agree in sign, and span 1.3, or 76% of ωB97M-V's value. They share the structures and the model of the water, whose errors aren't in that spread."}, {"model": "with no outer waters", "equation": "[Sn(C₃H₂O₄)(OH)₂(H₂O)₂] + C₃H₄O₄ ⇌ [Sn(C₃H₂O₄)₂(H₂O)₂] + 2 H₂O", "known_error": "We found too few measured constants of this sort to check it. As a rough guide, this is the check of our binding constants. Against 553 binding constants that were measured, or follow from measured constants, ωB97M-V's values with no outer waters were 9.3 powers of ten off on average (185% of their mean size), with a mean error of +9.3.", "log₁₀ K of exchange": {"ωB97M-V": 1.0, "PBE0-D3(BJ)": 1.8, "r²SCAN-D4": 1.4, "LC-ωPBE-D3(BJ)": 2.1}, "agreement": "The 4 methods agree in sign, and span 1.1, or 110% of ωB97M-V's value. They share the structures and the model of the water, whose errors aren't in that spread.", "in_another_continuum": {"ωB97M-V in C-PCM": -1.0}, "repeats": {"ωB97M-V": 1.02, "ωB97M-V/def2-QZVPPD": 1.07, "ωB97M-V by Psi4": 0.93}}], "free_energy's_parts_kJ_per_mol": {"ωB97M-V energy in a vacuum": 48.6, "ωB97M-V SMD solvation": -53.4, "B3LYP-D4 nuclear motion, with spin and symmetry": -1.1, "total with no outer waters": -5.8, "ωB97M-V change to the model with outer waters": -3.9, "total with 12 outer waters": -9.8}, "species": [{"species": "[Sn(C₃H₂O₄)(OH)₂(H₂O)₂]", "spin": "singlet", "coordination_number": 6, "shape": "octahedral", "opposite_each_other": ["H₂O and OH", "H₂O and carboxyl O of C₃H₂O₄", "OH and carboxyl O of C₃H₂O₄"], "bonds_to_the_centre": [{"donor": "carboxyl O of C₃H₂O₄", "B3LYP-D4_lengths_Å": [2.075, 2.081], "ωB97M-V_bond_orders": [0.46, 0.46]}, {"donor": "OH", "B3LYP-D4_lengths_Å": [1.996, 2.005], "ωB97M-V_bond_orders": [0.66, 0.64]}, {"donor": "H₂O", "B3LYP-D4_lengths_Å": [2.221, 2.234], "ωB97M-V_bond_orders": [0.31, 0.31]}], "ωB97M-V_charges_e": {"Sn": 1.99, "C₃H₂O₄": -1.32, "OH, on average": -0.54, "H₂O, on average": 0.21}, "most_positive_proton": {"on": "O", "ωB97M-V_charge_e": 0.452, "B3LYP-D4_bond_length_Å": 0.975}, "ωB97M-V_levels_eV": {"highest filled": -10.279, "lowest empty": 0.169}, "ωB97M-V_dipole_D": 18.04, "ωB97M-V_SMD_solvation_energy_kJ_per_mol": -228.0, "B3LYP-D4_zero_point_energy_kJ_per_mol": 342.7, "symmetry_number": 0.5, "searched": {"relaxations by the learned potential": 220, "constitutions ranked by DFT": 23, "forms that DFT began to relax": 9}, "other_forms": [{"form": "[Sn(C₃H₃O₄)(OH)₃(H₂O)₂]", "spin": "singlet", "shape": "octahedral", "donors": {"carboxyl O of C₃H₃O₄": 1, "H₂O": 2, "OH": 3}, "the_ligands'_movable_protons_are_on": {"carboxyl O": 1}, "free_energy_above_it_with_no_outer_waters_kJ_per_mol": {"ωB97M-V": 13.6, "PBE0-D3(BJ)": 13.0, "r²SCAN-D4": 10.2, "LC-ωPBE-D3(BJ)": 18.2}}], "forms_compared_with_outer_waters": {"about": "Each is from its own search, and as DFT left it. Their free energies are by ωB97M-V and the learned potential's vibrations, and are unsure by about 10 kJ/mol. ", "forms": [{"form": "[Sn(C₃H₂O₄)(OH)₂(H₂O)₂]", "spin": "singlet", "shape": "octahedral", "donors": {"carboxyl O of C₃H₂O₄": 2, "OH": 2, "H₂O": 2}, "free_energy_kJ_per_mol": 0}, {"form": "[Sn(C₃H₃O₄)(OH)₃(H₂O)₂]", "spin": "singlet", "shape": "octahedral", "donors": {"carboxyl O of C₃H₃O₄": 1, "H₂O": 2, "OH": 3}, "the_ligands'_movable_protons_are_on": {"carboxyl O": 1}, "free_energy_kJ_per_mol": 12}]}, "its_clusters_with_outer_waters": [{"hydrogen_bonds_given_to_the_outer_waters": 5, "hydrogen_bonds_taken_from_them": 4, "ωB97M-V_charge_on_them_e": 0.2, "B3LYP-D4_bonds_to_the_centre_Å": {"carboxyl O of C₃H₂O₄": [2.096, 2.098], "OH": [2.003, 2.032], "H₂O": [2.13, 2.144]}, "ωB97M-V_chemical_potential_less_that_with_no_outer_waters_kJ_per_mol": -40.5}]}, {"species": "C₃H₄O₄", "spin": "singlet", "the_ligands'_movable_protons_are_on": {"carboxyl O": 2}, "most_positive_proton": {"on": "O", "ωB97M-V_charge_e": 0.434, "B3LYP-D4_bond_length_Å": 0.977}, "ωB97M-V_most_negative_donor's_charge_e": -0.59, "ωB97M-V_levels_eV": {"highest filled": -10.992, "lowest empty": 0.852}, "ωB97M-V_dipole_D": 4.01, "ωB97M-V_SMD_solvation_energy_kJ_per_mol": -56.5, "B3LYP-D4_zero_point_energy_kJ_per_mol": 200.4, "symmetry_number": 1, "searched": {"relaxations by the learned potential": 352, "constitutions ranked by DFT": 2, "forms that DFT began to relax": 8}, "other_forms": [{"form": "C₃H₄O₄", "spin": "singlet", "the_ligands'_movable_protons_are_on": {"carboxyl O": 2}, "conformation": "closed by a hydrogen bond from an acidic OH to another of its oxygens", "free_energy_above_it_with_no_outer_waters_kJ_per_mol": {"ωB97M-V": -3.6, "PBE0-D3(BJ)": -7.9, "r²SCAN-D4": -8.0, "LC-ωPBE-D3(BJ)": -5.3}}], "forms_compared_with_outer_waters": {"about": "Each is from its own search, and as DFT left it. Their free energies are by ωB97M-V and the learned potential's vibrations, and are unsure by about 10 kJ/mol. ", "forms": [{"form": "C₃H₄O₄", "spin": "singlet", "the_ligands'_movable_protons_are_on": {"carboxyl O": 2}, "free_energy_kJ_per_mol": 0}, {"form": "C₃H₄O₄", "spin": "singlet", "the_ligands'_movable_protons_are_on": {"carboxyl O": 2}, "conformation": "closed by a hydrogen bond from an acidic OH to another of its oxygens", "free_energy_kJ_per_mol": 7}]}, "its_clusters_with_outer_waters": [{"hydrogen_bonds_given_to_the_outer_waters": 2, "hydrogen_bonds_taken_from_them": 4, "ωB97M-V_charge_on_them_e": 0.11, "ωB97M-V_chemical_potential_less_that_with_no_outer_waters_kJ_per_mol": 4.6}, {"hydrogen_bonds_given_to_the_outer_waters": 2, "hydrogen_bonds_taken_from_them": 5, "ωB97M-V_charge_on_them_e": 0.05, "ωB97M-V_chemical_potential_less_that_with_no_outer_waters_kJ_per_mol": -3.6}, {"hydrogen_bonds_given_to_the_outer_waters": 2, "hydrogen_bonds_taken_from_them": 3, "ωB97M-V_charge_on_them_e": 0.13, "ωB97M-V_chemical_potential_less_that_with_no_outer_waters_kJ_per_mol": 4.9}]}, {"species": "[Sn(C₃H₂O₄)₂(H₂O)₂]", "spin": "singlet", "coordination_number": 6, "shape": "octahedral", "opposite_each_other": ["H₂O and carboxyl O of C₃H₂O₄", "H₂O and carboxyl O of C₃H₂O₄", "carboxyl O of C₃H₂O₄ and carboxyl O of C₃H₂O₄"], "bonds_to_the_centre": [{"donor": "carboxyl O of C₃H₂O₄", "B3LYP-D4_lengths_Å": [2.039, 2.04, 2.052, 2.053], "ωB97M-V_bond_orders": [0.52, 0.52, 0.5, 0.5]}, {"donor": "H₂O", "B3LYP-D4_lengths_Å": [2.167, 2.168], "ωB97M-V_bond_orders": [0.36, 0.36]}], "ωB97M-V_charges_e": {"Sn": 2.01, "C₃H₂O₄, on average": -1.24, "H₂O, on average": 0.24}, "most_positive_proton": {"on": "O", "ωB97M-V_charge_e": 0.461, "B3LYP-D4_bond_length_Å": 0.976}, "ωB97M-V_levels_eV": {"highest filled": -10.429, "lowest empty": 0.105}, "ωB97M-V_dipole_D": 16.92, "ωB97M-V_SMD_solvation_energy_kJ_per_mol": -276.4, "B3LYP-D4_zero_point_energy_kJ_per_mol": 420.7, "symmetry_number": 1.0, "searched": {"relaxations by the learned potential": 308, "constitutions ranked by DFT": 32, "forms that DFT began to relax": 9}, "other_forms": [{"form": "[Sn(C₃H₂O₄)(C₃H₃O₄)(OH)(H₂O)₂]", "spin": "singlet", "shape": "octahedral", "donors": {"carboxyl O of C₃H₂O₄": 2, "carboxyl O of C₃H₃O₄": 1, "OH": 1, "H₂O": 2}, "the_ligands'_movable_protons_are_on": {"carboxyl O": 1}, "free_energy_above_it_with_no_outer_waters_kJ_per_mol": {"ωB97M-V": 9.6, "PBE0-D3(BJ)": 12.6, "r²SCAN-D4": 9.7, "LC-ωPBE-D3(BJ)": 15.4}}, {"form": "[Sn(C₃H₂O₄)(C₃H₃O₄)(OH)(H₂O)]", "spin": "singlet", "shape": "octahedral", "donors": {"carboxyl O of C₃H₃O₄": 2, "carboxyl O of C₃H₂O₄": 2, "H₂O": 1, "OH": 1}, "the_ligands'_movable_protons_are_on": {"carboxyl O": 1}, "free_energy_above_it_with_no_outer_waters_kJ_per_mol": {"ωB97M-V": 4.1, "PBE0-D3(BJ)": 5.8, "r²SCAN-D4": 4.9, "LC-ωPBE-D3(BJ)": 6.4}}], "B3LYP-D4_harmonic_wavenumbers_cm⁻¹": "26 35 43 56 78 96 98 102 124 145 152 155 170 183 201 216 242 299 321 363 374 384 397 427 430 456 461 524 554 568 574 641 642 738 738 793 806 818 823 937 938 972 973 975 976 1158 1163 1262 1274 1306 1308 1326 1356 1399 1403 1595 1603 1688 1688 1717 1726 3044 3046 3175 3176 3687 3692 3762 3762", "B3LYP-D4_atoms_Å": "Sn 0.000 0.000 0.000; O 0.543 -1.462 1.334; C 0.018 -2.667 1.397; O 0.364 -3.455 2.266; C -0.990 -3.077 0.331; C -2.130 -2.115 0.027; O -1.842 -0.849 -0.214; O -3.285 -2.509 -0.037; H -0.420 -3.195 -0.608; H -1.412 -4.051 0.598; O 1.659 1.161 0.236; C 2.851 0.902 -0.269; O 3.755 1.717 -0.167; C 3.086 -0.450 -0.928; C 2.082 -0.915 -1.976; O 0.799 -0.836 -1.696; O 2.463 -1.392 -3.036; H 3.061 -1.203 -0.118; H 4.088 -0.460 -1.368; O -0.829 1.560 -1.254; O -0.752 1.124 1.694; H -0.647 2.094 1.670; H -1.773 1.775 -1.132; H -0.344 2.406 -1.274; H -1.679 0.945 1.941", "forms_compared_with_outer_waters": {"about": "Each is from its own search, and as DFT left it. Their free energies are by ωB97M-V and the learned potential's vibrations, and are unsure by about 10 kJ/mol. ", "forms": [{"form": "[Sn(C₃H₂O₄)₂(H₂O)₂]", "spin": "singlet", "shape": "octahedral", "donors": {"carboxyl O of C₃H₂O₄": 4, "H₂O": 2}, "free_energy_kJ_per_mol": 0}, {"form": "[Sn(C₃H₂O₄)(C₃H₃O₄)(OH)(H₂O)₂]", "spin": "singlet", "shape": "octahedral", "donors": {"carboxyl O of C₃H₂O₄": 2, "carboxyl O of C₃H₃O₄": 1, "OH": 1, "H₂O": 2}, "the_ligands'_movable_protons_are_on": {"carboxyl O": 1}, "free_energy_kJ_per_mol": 4}]}, "its_clusters_with_outer_waters": [{"hydrogen_bonds_given_to_the_outer_waters": 4, "hydrogen_bonds_taken_from_them": 5, "ωB97M-V_charge_on_them_e": 0.25, "B3LYP-D4_bonds_to_the_centre_Å": {"carboxyl O of C₃H₂O₄": [2.052, 2.052, 2.076, 2.076], "H₂O": [2.088, 2.092]}, "ωB97M-V_chemical_potential_less_that_with_no_outer_waters_kJ_per_mol": -60.5}], "the_first_cluster's_B3LYP-D4_atoms_Å": "Sn 0.000 0.000 0.000; O 0.426 -1.338 1.529; C -0.273 -2.377 1.888; O -0.029 -2.971 2.940; C -1.368 -2.890 0.964; C -2.355 -1.880 0.403; O -1.913 -0.740 -0.051; O -3.553 -2.152 0.332; H -0.853 -3.329 0.089; H -1.921 -3.689 1.467; O 1.877 0.827 0.050; C 2.980 0.329 -0.440; O 3.986 1.032 -0.542; C 3.008 -1.137 -0.830; C 1.892 -1.631 -1.744; O 0.662 -1.282 -1.493; O 2.154 -2.384 -2.682; H 2.915 -1.714 0.108; H 3.975 -1.373 -1.283; O -0.670 1.327 -1.473; O -0.482 1.392 1.480; H 0.030 2.266 1.430; H -1.634 1.647 -1.341; H -0.073 2.133 -1.666; H -1.505 1.643 1.563; O 2.931 3.598 -0.258; H 3.427 2.746 -0.306; H 3.586 4.307 -0.342; O 4.727 -3.265 -3.314; H 3.833 -2.918 -3.095; H 4.974 -2.805 -4.130; O -2.585 4.176 3.304; H -1.670 4.004 3.647; H -2.543 5.058 2.904; O 0.849 3.336 -2.058; H 1.607 3.470 -1.439; H 0.356 4.171 -2.042; O -4.769 -0.124 -1.225; H -4.399 -0.831 -0.648; H -5.659 0.044 -0.879; O -3.114 2.054 -1.065; H -3.455 2.780 -1.642; H -3.733 1.285 -1.168; O -0.030 3.582 4.170; H 0.418 3.667 3.304; H -0.052 2.610 4.330; O -0.288 0.807 4.261; H -0.310 0.816 3.285; H 0.332 0.077 4.493; O 1.316 -1.405 4.808; H 2.239 -1.279 4.540; H 0.934 -2.004 4.126; O 0.790 3.674 1.448; H 0.222 4.343 1.036; H 1.614 3.660 0.900; O -2.888 2.033 1.661; H -3.094 2.234 0.718; H -2.870 2.887 2.165; O -4.043 4.076 -2.662; H -4.231 4.885 -2.160; H -3.394 4.350 -3.329"}], "run_times": ["a search by a learned potential (OrbMol-v2, with a cheap continuum), with single points and forces by B3LYP-D4 in C-PCM water in PySCF, 2 runs (23 to 31 atoms): 522 to 1,363 s each on 16 vCPUs (AMD EPYC).", "relaxation of the likeliest forms by B3LYP-D4 in C-PCM water, in PySCF (23 atoms): 686 s on 8 vCPUs (Intel Xeon).", "a search by a learned potential (OrbMol-v2, with a cheap continuum), with single points by B3LYP-D4 in C-PCM water in PySCF, 2 runs (3 to 11 atoms): 18 to 197 s each on 8 vCPUs (AMD EPYC).", "relaxation of the likeliest forms by B3LYP-D4 in C-PCM water, in PySCF, 3 runs (3 to 11 atoms): 17 to 144 s each on 4 vCPUs (AMD EPYC).", "vibrations by B3LYP-D4 in C-PCM water, in PySCF, 3 runs (3 to 11 atoms): 5 to 209 s each on 4 vCPUs (AMD EPYC).", "def2-TZVPD single points in PySCF, in four functionals in SMD water, and in ωB97M-V also in C-PCM and a vacuum, 10 runs (3 to 23 atoms): 11 to 1,377 s each on 4 vCPUs (AMD EPYC, Intel Xeon).", "vibrations by B3LYP-D4 in C-PCM water, in PySCF, 5 runs (20 to 28 atoms): 534 to 1,658 s each on 16 vCPUs (AMD EPYC, Intel Xeon).", "a search of outer waters by a learned potential (OrbMol-v2, with a cheap continuum), 10 runs (47 to 64 atoms): 768 to 1,636 s each on 32 vCPUs (AMD EPYC, Intel Xeon).", "relaxation with outer waters by B3LYP-D4 in C-PCM water, in PySCF, 8 runs (47 to 59 atoms): 398 to 1,383 s each on 16 vCPUs (AMD EPYC, Intel Xeon).", "def2-TZVPD single points in PySCF, in three functionals in SMD water, 3 runs (56 to 61 atoms): 748 to 1,417 s each on 32 vCPUs (AMD EPYC).", "vibrations with outer waters by B3LYP-D4 in C-PCM water, in PySCF, 10 runs (47 to 61 atoms): 1,729 to 4,388 s each on 32 vCPUs (AMD EPYC).", "a search by a learned potential (OrbMol-v2, with a cheap continuum), with single points and forces by B3LYP-D4 in C-PCM water in PySCF (11 atoms): 156 s on 8 vCPUs (AMD EPYC).", "def2-TZVPD single points in PySCF, in three functionals in SMD water, 6 runs (47 atoms): 655 to 1,094 s each on 16 vCPUs (AMD EPYC, Intel Xeon).", "relaxation of the likeliest forms by B3LYP-D4 in C-PCM water, in PySCF (31 atoms): 1,259 s on 16 vCPUs (Intel Xeon).", "def2-TZVPD single points in PySCF, in four functionals in SMD water, and in ωB97M-V also in C-PCM and a vacuum, 4 runs (25 to 31 atoms): 902 to 1,501 s each on 8 vCPUs (AMD EPYC, Intel Xeon).", "relaxation with outer waters by B3LYP-D4 in C-PCM water, in PySCF, 2 runs (61 to 64 atoms): 1,411 to 1,555 s each on 32 vCPUs (AMD EPYC, Intel Xeon).", "def2-TZVPD single points in PySCF, in three functionals in SMD water (64 atoms): 1,042 s on 60 vCPUs (Intel Xeon).", "ωB97M-V/def2-QZVPPD single point in SMD water, in PySCF (20 atoms): 208 s on 8 vCPUs (AMD EPYC).", "ωB97M-V/def2-QZVPPD single point in SMD water, in PySCF, 2 runs (3 to 11 atoms): 8 to 79 s each on 4 vCPUs (AMD EPYC).", "ωB97M-V/def2-QZVPPD single point in SMD water, in PySCF (25 atoms): 702 s on 16 vCPUs (AMD EPYC)."]}